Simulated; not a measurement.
{"formula": "SrCuO2", "space_group": "Cmcm", "property": "barrier to an ion's migration", "of": {"ion": "Sr", "charge": 2, "mechanism": "vacancy", "path": "the easiest that leads in all three directions"}, "method": {"name": "r²SCAN in a supercell, on paths from nudged elastic bands in the learned potential PET-OMat", "program": "The DFT code, with UPET 0.3.1 and ASE 3.30 for the paths"}, "notes": ["The barrier is the least energy, above the lowest form of one isolated vacancy, at which the hops that were found join into one network in three directions. The energy to make the vacancy, its binding to other defects, and zero-point motion are left out.", "The supercell has 64 atoms and repeats every 9.7 Å, with the crystal's lattice held. The vacancy is made by removing Sr²⁺, against a uniform background charge, so no polaron goes with it.", "The potential's own values and the size corrections come from structures that the learned potential PET-OMat relaxed and DFT didn't. The potential was trained on PBE, and has no notion of charge.", "Each energy has its own size correction, for the strain between the defect and its periodic copies, which the potential finds in a cell of 320 atoms. By a sum over point charges, the charge's interaction with its copies makes the barrier too high by about 2.0 eV divided by the static permittivity, which wasn't calculated.", "The search follows a limited number of forms and hops, and can miss a lower path.", "Fixed settings of the search for hops, unless a run says otherwise: BFGS relaxes the defect's forms to 0.015 eV/Å or for 150 steps, whichever comes first. A band starts with 5 to 9 images between its ends, and has springs of 1 eV/Å² and the improved tangent. FIRE moves it to 0.3 eV/Å or for 25 steps, and then, with its top image climbing and looser limits for the others, to 0.04 eV/Å or for 80 steps. A band that passes a resting place is split there. A top image that hasn't settled is then moved on its own, by BFGS. A hop is given up if its ends relax to other places, if over 0.12 eV/Å is left on its top image, or if an atom jumps over 2.2 Å between images. In a larger cell BFGS relaxes each form and saddle to 0.01 eV/Å or for 110 steps, with a saddle kept from moving along its band. Any band still running 120 minutes into the search is stopped, and so is any relaxation at 180 minutes.", "Fixed settings of DFT's correction of a hop: it takes up to 10 quasi-Newton steps, which start from the potential's force constants and move no atom over 0.2 Å. They end once the next is predicted to change the energy by under 0.02 eV, or 0.06 after the last that is allowed, and that change is added. A saddle whose first forces reach 0.15 eV/Å (rms) is also tested by a step off it, if any step is left.", "The remaining notes are on the crystal's structure and ground state.", "r²SCAN can choose the wrong magnetic order, or give one to a crystal that really has none."], "caution": "Some of these results are doubtful; see the notes after them.", "structure": {"cell": {"a": 3.591, "b": 16.225, "c": 3.913}, "sites": [["Sr", "4c", 0, 0.168, 0.25], ["Cu", "4c", 0, 0.4385, 0.25], ["O", "4c", 0, 0.3211, 0.25], ["O", "4c", 0, 0.5554, 0.25]], "relaxed_in": "r²SCAN", "starting_structure": "a calculated one from the Materials Project"}, "values": {"barrier_in_all_three_directions_eV": 3.47, "hops_calculated_in_DFT": [{"between": "two Sr sites", "length_Å": 5.79, "direction": "in the bc plane", "saddle_above_the_lowest_form_eV": 3.47}], "neighbours_of_the_moving_ion": {"at_the_limiting_saddle": "4 O at 2.46 Å and 4 Cu at 2.67 to 2.73 Å", "nearest_other_atom_there": "O at 3.51 Å", "nearest_O_there_had_they_not_moved": "2.23 Å", "nearest_O_when_it_is_on_its_lattice_site": "7 at 2.48 to 2.66 Å"}, "size_correction_in_the_barrier_eV": -0.17, "by_the_learned_potential_alone": {"barrier_in_all_three_directions_eV": 3.11, "energies_along_the_limiting_hop_without_size_correction_eV": [0.01, 0.47, 1.6, 2.67, 3.12, 3.28, 3.15, 2.7, 1.67, 0.43, 0.0], "limiting_hop_bows_by_Å": 0.2}}, "ground_state": {"method": "r²SCAN", "program": "dft", "energy_above_hull_meV_per_atom": 0, "magnetic_order": "antiferromagnetic"}, "notes_on_the_results": {"notes": ["The path also needs 1 other kind of hop, with a lower saddle, which this calculation left to the potential. The search tries no hop longer than 6.3 Å, and the 3.47 eV hop is nearly that long, so it may have missed a lower path.", "The supercell's net moment is 0.0 μB with the vacancy at rest, and 0.0 at the saddle. Each was started from one pattern of spins, and other states of the spins or orbitals, which weren't searched, could shift the barrier.", "On the potential's vacancy and saddle, r²SCAN found forces of 0.24 eV/Å (rms). Relaxing them in r²SCAN moved atoms by up to 0.08 Å. That took 1 step for the vacancy and 1 step for the saddle.", "The easiest path, which crosses the crystal along a, takes 1.43 eV, by a calculation that rests partly on structures which only the potential relaxed.", "The potential's own barrier is rough, as any over 3 eV is, since a potential learns few cells that are so squeezed. To the potential this lattice is squeezed, with a mean pressure of 3.3 GPa, which can shift its own values. PET-OMat takes no spins as input, and learned mostly from parallel ones.", "In the supercell the potential has 1.53 eV for the saddle that limits its own easiest path, and on the same structures, with no atom moved, a second potential, MACE-MPA-0, has 1.50 eV.", "The remaining notes are on the crystal's structure and ground state.", "Without a U, the gap in r²SCAN of a compound with moments on an open d shell can be several times too narrow."]}, "run_times": {"this_property": ["The learned potential PET-OMat, relaxations and nudged elastic bands for a vacancy's hops (63 atoms, at least 5 paths, minima and saddles relaxed again with 319 atoms): 7.0 min on 16 vCPUs (Intel Xeon).", "The learned potential PET-OMat, finite-difference Hessian to precondition DFT's steps, 2 runs (63 atoms): 38 to 45 s each on 4 vCPUs (AMD EPYC).", "r²SCAN single point, 5 runs (63 atoms, 1 k-point, spin-polarised, charged cell): 34 to 88 s each on 4 vCPUs, summing to 4.5 min.", "Together these used 2.3 vCPU-hours."]}}